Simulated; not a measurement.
{"formula": "Cs2O", "space_group": "R-3m", "property": "lattice thermal conductivity", "of": {"temperature_K": 300}, "method": {"name": "the phonons' Boltzmann equation with three-phonon, four-phonon and isotope scattering, and wave-like tunnelling between branches, on forces from r²SCAN+rVV10", "program": "The DFT code, phono3py 4.13 and FourPhonon 1.3, with our own scripts for the force constants", "known_error": "In our tests near 300 K, some in PBEsol, crystals that were too anharmonic for this method or had imaginary modes came out at 0.3 to 4 times the measured value."}, "notes": ["Wavevectors q are in the reciprocal axes of the conventional cell.", "The remaining notes are on the crystal's structure and ground state.", "The gap in r²SCAN+rVV10 is typically 20 to 30% too narrow, by our tests."], "caution": "Some of these results are doubtful; see the notes after them.", "values": {"conductivity_W_per_m_K": null}, "structure": {"cell": {"a": 4.132, "c": 19.421}, "sites": [["Cs", "6c", 0, 0, 0.2553], ["O", "3a", 0, 0, 0]], "relaxed_in": "r²SCAN+rVV10", "starting_structure": "a measured one from the Crystallography Open Database"}, "ground_state": {"method": "r²SCAN+rVV10", "program": "dft", "energy_above_hull_meV_per_atom": 0, "magnetic_order": "none"}, "notes_on_the_results": {"notes": ["The conductivity isn't settled, since at 300 K the calculated widths of its phonons are on average 10.1% of their frequencies, and we trust this perturbation theory only up to 8%. The fitted force constants give no imaginary phonon.", "The solution itself came to 0.99 W/(m K), as a mean over directions. That and the figures below may be far off, and count as no values. In our tests, crystals that were too anharmonic mostly came out at 0.4 to 0.9 times their measured conductivities, but CuI at 4 times. The force constants were fitted to the forces in 96 randomly displaced supercells, with Born charges found by perturbation theory with r²SCAN.", "By direction, the solution came to 1.26 W/(m K) in the plane of a and b, and 0.46 along c. Across weak bonds the value is the least sure: in three layered crystals, other random supercells moved it by 11 to 24%, and the ratio of the best direction to the worst by up to 37%.", "The heat capacity is 1.25 MJ/(m³ K). In displacements as large as classical thermal motion's, the cubic forces are 29% of the harmonic ones. The strongest bonds set that figure, which says little of a loosely held atom. Over all the modes, most of which carry little heat, the phonons' widths are on average 10.1% of their frequencies. Four-phonon collisions make 17% of the scattering of those that carry the heat.", "Half of the heat is carried by phonons below 36 cm⁻¹, and nine tenths below 193, in a spectrum that reaches 341 and whose widest gap runs from 109 to 147. Half is carried by free paths of over 3.9 nm, in modes that hold 7.3% of the heat capacity. Half is carried by phonons that are faster than 1.3 km/s, and half by those that live longer than 3.0 ps. These medians follow whichever modes still carry the heat, so more scattering can raise them. Those figures are of the mean over directions. In the worst one, half of the heat is carried by modes that hold 1.5% of the heat capacity, and the carriers' velocities have a median component that way of 0.73 km/s, and their lifetimes a median of 6.2 ps. In the best, those are 4.8%, 1.1 km/s and 2.9 ps.", "By frequency, in steps of 50 cm⁻¹ from zero, the shares of the heat are 65, 22, 0, 4, 3 and 5%, with 1% above 300. By branch, counted from the lowest at each wavevector, the first 6 carry 17, 28, 27, 7, 8 and 1%, and the other 3 together 13%.", "These are the 8 modes with the largest shares of the heat on this mesh of 5,415 wavevectors, each with its number of equivalent wavevectors, its frequency, speed and lifetime, and their joint share: branch 3 at q = (1/19, 0, 0), ×6, 12 cm⁻¹, 2.4 km/s, 34 ps, 2.3%; branch 3 at q = (0, 0, 1/5), ×2, 7 cm⁻¹, 1.9 km/s, 160 ps, 1.5%; branch 2 at q = (1/19, 0, 0), ×6, 6 cm⁻¹, 1.3 km/s, 67 ps, 1.3%; branch 3 at q = (0, 1/19, 1/5), ×6, 14 cm⁻¹, 2.3 km/s, 24 ps, 1.2%; branch 3 at q = (1/19, 0, 1/5), ×6, 13 cm⁻¹, 2.2 km/s, 24 ps, 1.1%; branch 3 at q = (1/19, 1/19, 1/5), ×12, 21 cm⁻¹, 2.2 km/s, 13 ps, 1.0%; branch 2 at q = (1/19, 0, 1/5), ×6, 8 cm⁻¹, 1.3 km/s, 54 ps, 0.8%; branch 3 at q = (1/19, 1/19, 0), ×6, 20 cm⁻¹, 2.3 km/s, 14 ps, 0.6%. The modes nearest Γ also stand for the longer waves that the mesh misses, so their shares, and those of the lowest frequencies, depend on the mesh. The four-phonon rates are sampled at random, so the lifetime and share of a mode that is scattered mostly that way can be far off.", "It would be 21% higher without four-phonon scattering, the same with one isotope of each element, and 3% lower by relaxation times, which treat every collision as resisting the flow. Tunnelling between modes gives 14% of it, or 0.13 W/(m K), which is left out of the shares of the heat above. Our own correction for the longest sound waves, which phono3py's mesh samples poorly, gives 4% of the conductivity. In grains of 100 nm, whose walls scatter every phonon, it is 0.89 W/(m K), or 90% as much. Of the heat in those grains, tunnelling aside, half is carried below 40 cm⁻¹ and nine tenths below 202, and the lowest three branches carry 69%. With the bulk crystal's tunnelling, the conductivity within such a grain is 1.15 W/(m K) along a, 1.15 along b and 0.39 along c. Tunnelling isn't calculated again for the mean values without four-phonon scattering, with one isotope of each element and in grains, but is held at 0.13 W/(m K).", "By the fitted force constants, the lowest optical mode at Γ is 55 cm⁻¹, moving the atoms mostly perpendicular to c, with 100% of its kinetic energy on Cs; and the lowest mode of the waves that double the cell, at q = (0, 0, 3/2), is 18 cm⁻¹, moving the atoms mostly perpendicular to c, with 94% of its kinetic energy on Cs. Under 40 cm⁻¹ the fit can be off by tens of cm⁻¹, and can hide a weak instability.", "At 300 K its phonons are strongly damped. Heat then also shifts their frequencies, which is left out, and can change the value by a third or more.", "A separate calculation of its harmonic spectrum, by frozen waves, found no imaginary mode at its own wavevectors."]}, "run_times": {"this_property": ["Drawing of randomly displaced supercells: 1 s on 4 vCPUs (AMD EPYC).", "r²SCAN+rVV10 single point, 48 runs: from 8 s (18 atoms, 2×2×2 k-mesh) to 25 s (30 atoms, 6 k-points) on 4 vCPUs (AMD EPYC), summing to 13 min.", "r²SCAN+rVV10 single point, 52 runs: from 6 s (30 atoms, 2×2×2 k-mesh) to 26 s (30 atoms, 3×3×3 k-mesh) on 16 vCPUs (AMD EPYC), summing to 9.8 min.", "r²SCAN DFPT permittivity and Born charges with their ground state (3 atoms, 196 k-points, further k-points of its own for the field's response): 18 s on 4 vCPUs (AMD EPYC).", "phono3py and FourPhonon, phonon Boltzmann transport with three-phonon scattering and randomly sampled four-phonon processes, after a fit of force constants to given forces (3 atoms, 5,415 three-phonon q-points): 3.7 min on 16 vCPUs (Intel Xeon).", "Together these used 4.5 vCPU-hours."]}}